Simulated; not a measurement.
{"formula": "Y3Os4Si12", "space_group": "Cmce", "property": "Mössbauer parameters", "of": {"nucleus": "189Os"}, "method": {"name": "r²SCAN", "program": "dft", "known_error": "These runs use's own PAW data, which differ from the ground state's."}, "notes": ["The parameters are for atoms at rest. Velocities are for the γ ray of 36.2 keV. The coupling is eQVzz, for the ground level's tabulated quadrupole moment Q of +860 mb (Stone, IAEA, INDC(NDS)-0833, 2021). A site's number counts its element's sites in the structure's order.", "The isomer shift is against a source of ¹⁸⁹Ir, from the density at the nucleus by a straight line that is fitted to the measured shifts of 5 sites. So few sites, none of them in an alloy, make the known error itself unsure, and three of them are complex ions, which we calculated in salts of our own choice. We haven't compared this nucleus's calculated couplings with measured ones.", "Spin–orbit coupling is left out, which can move the gradients at and beside Os. In our tests it moved some heavy elements' by next to nothing, and Bi's in Bi₂Se₃ by over half."], "structure": {"cell": {"a": 18.494, "b": 8.134, "c": 8.138}, "sites": [["Y", "4a", 0, 0, 0], ["Y", "8e", 0.25, 0.2478, 0.25], ["Os", "8d", 0.1686, 0, 0], ["Os", "8f", 0, 0.1274, 0.6276], ["Si", "8d", 0.2948, 0, 0], ["Si", "8f", 0, 0.1665, 0.3338], ["Si", "16g", 0.1172, 0.0028, 0.7267], ["Si", "16g", 0.1172, 0.2267, 0.5045]], "relaxed_in": "r²SCAN", "starting_structure": "a calculated one from the Materials Project"}, "values": {"sites": {"Os1": {"isomer_shift_mm_per_s": 0.07, "quadrupole_coupling_mm_per_s": -7.12, "Vzz_1e21_V_per_m2": -9.99, "asymmetry": 0.14, "Vzz_axis": "along a (towards a neighbouring Si)"}, "Os2": {"isomer_shift_mm_per_s": 0.18, "quadrupole_coupling_mm_per_s": -5.78, "Vzz_1e21_V_per_m2": -8.11, "asymmetry": 0.57, "Vzz_axis": "towards a neighbouring Si"}}, "mean_isomer_shift_mm_per_s": 0.13}, "ground_state": {"method": "r²SCAN", "program": "dft", "energy_above_hull_meV_per_atom": 22, "magnetic_order": "none"}, "notes_on_the_results": {"notes": ["By Löwdin's projections in the DFT code, Os1's d orbitals hold 7.33 electrons, and dxy + dx²−y² − (dxz + dyz)/2 − dz² is −0.12, with z along the axis of Vzz; Os2's d orbitals hold 7.34 electrons, and dxy + dx²−y² − (dxz + dyz)/2 − dz² is −0.06, with z along the axis of Vzz. These counts move charge from anions to cations, so they compare only between sites with like neighbours, and to about 0.03 electron. A positive imbalance makes Vzz more positive, but uneven p orbitals, which aren't counted, often outweigh it."]}, "run_times": {"this_property": ["r²SCAN single point with electric field gradients (38 atoms, 200 k-points): 3.2 min on 4 vCPUs (Intel Xeon).", "r²SCAN single point with electric field gradients on a coarser k-mesh as a check (38 atoms, 90 k-points): 58 s on 4 vCPUs (Intel Xeon).", "r²SCAN single point (38 atoms, 144 k-points): 37 s on 16 vCPUs (AMD EPYC).", "Together these used 27 vCPU-minutes."]}}